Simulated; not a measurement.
{"formula": "CrSb2", "space_group": "Pnnm", "property": "relaxed structure and formation energy", "method": {"name": "r²SCAN", "program": "dft", "known_error": "On magnetic metals in our tests, it missed measured formation enthalpies by 0.08 eV per atom and volumes by 2% on average."}, "notes": ["A learned potential took the relaxation's first steps, and DFT finished it. No distortion of lower symmetry was looked for, except any that an order of spins or orbitals brings, so the crystal may be unstable against one.", "The values with spin–orbit coupling rest on a further run, with no atom moved and the spins started along c. All the others leave it out.", "The hull is built from a list of measured and predicted phases of these elements, in the same method. Most of those were relaxed by a learned potential and then loosely by DFT, which in a few left the potential's cell as it was.", "In our tests the cohesive energies of 22 transition metals missed by 0.4 eV per atom on average, and a compound carries its elements' errors in proportion.", "The states at the Fermi level are averaged over about 0.1 eV.", "r²SCAN puts the magnetic metals Cr, Fe and Co too low in energy beside many of their compounds, so one that has been made can seem unstable, most of all where that element is among its competing phases. In our tests, the formation energies of CoSb, Co₂P, Zr₂Co, HfCo₂, FeGe, FeSi and Cr₃Si lay about 0.1 to 0.2 eV per atom above measured ones, but those of Pt's alloys with Cr or Fe (CrPt₃, FePt, FePt₃ and Fe₃Pt) lay about as far below.", "r²SCAN can give a metal moments that are too large, or that the real one lacks, and can choose the wrong order.", "r²SCAN's large moments on Cr made several metals' volumes over 5% too large in our tests."], "caution": "Some of these results are doubtful; see the notes after them.", "structure": {"cell": {"a": 6.085, "b": 6.952, "c": 3.323}, "sites": [["Cr", "2a", 0, 0, 0], ["Sb", "4g", 0.1767, 0.3648, 0]], "relaxed_in": "r²SCAN", "before_relaxation": {"source": "a measured one from the Crystallography Open Database", "space_group": "Pnnm", "cell": {"a": 6.027, "b": 6.874, "c": 3.272}, "sites": [["Cr", "2a", 0, 0, 0], ["Sb", "4g", 0.1764, 0.3638, 0]]}}, "values": {"formation_energy_eV_per_atom": -0.082, "energy_above_hull_meV_per_atom": 16, "cohesive_energy_eV_per_atom": 2.94, "band_gap_eV": 0.0, "states_at_fermi_level_per_eV_per_atom": 0.24, "unenhanced_sommerfeld_coefficient_mJ_per_K2_per_mol_of_atoms": 0.57, "density_g_per_cm3": 6.98, "volume_Å3_per_atom": 23.43, "magnetic_order": "antiferromagnetic", "kind_of_order_is_decided_in_this_method": true, "net_moment_μB_per_formula_unit": 0.0, "formation_energy_with_spin_orbit_eV_per_atom": -0.081, "band_gap_with_spin_orbit_eV": 0.0, "states_at_fermi_level_with_spin_orbit_per_eV_per_atom": 0.24, "dimensions_of_bonding": 3, "is_polar": false, "nearest_neighbours_Å": {"Cr–Sb": 2.74}, "neighbours": {"Cr": "6 Sb (4 at 2.74 and 2 at 2.75 Å) and 2 Cr at 3.32 Å", "Sb": "3 Cr (2 at 2.74 and 1 at 2.75 Å) and 1 Sb at 2.86 Å"}, "lowest_mixture_of_other_formulas": [{"formula": "CrSb", "space_group": "P6_3/mmc", "share_of_atoms": 0.667, "formation_energy_eV_per_atom": -0.147, "structure_is_from": "the Materials Project"}, {"formula": "Sb", "share_of_atoms": 0.333}], "energy_above_that_mixture_meV_per_atom": 16}, "measured": ["Measured at an unlisted temperature: a = 6.027 Å, b = 6.874 Å and c = 3.272 Å (Acta Chemica Scandinavica A 33, 469, 1979; COD 9012573). The relaxed volume is 3.7% larger. In the measured cell, the relaxed fractional coordinates put every atom within 0.01 Å of its measured place.", "The measured band gap is 0.1 eV, at an unstated temperature, taken here to be of the form with space group Pnnm (quoted by Linnemann et al., arXiv:2407.17136, 2024).", "The measured magnetic order is antiferromagnetic (quoted by Sales et al., arXiv:1209.3676, 2012).", "The measured ordered moment of its Cr atoms is 1.94 μB, by neutron diffraction (quoted by Hu et al., arXiv:0801.1351, 2008).", "The measured Néel temperature is about 273 K, by magnetic susceptibility and resistivity, on a single crystal (Sales et al., arXiv:1209.3676, 2012).", "The measured direction of the moments is in the plane of the 6.03 and 3.27 Å axes, about 28° from the 3.27 Å axis, by neutron diffraction (quoted by Stone et al., arXiv:1111.6499, 2011).", "The measured Debye temperature is 281 K, from the heat capacity below 7 K, on a single crystal (Sales et al., arXiv:1209.3676, 2012).", "The measured heat capacity is 27.42 J/(K·mol of atoms), at 298.15 K, by adiabatic calorimetry (Alles et al., Journal of Chemical Thermodynamics, 1978).", "The measured standard entropy is 38.3 J/(K·mol of atoms), at 298.15 K, by adiabatic calorimetry (Alles et al., Journal of Chemical Thermodynamics, 1978).", "The measured Sommerfeld coefficient is about 0 mJ/K² per mole of formula units, within experimental error, below 7 K, from the heat capacity, on a single crystal (Sales et al., arXiv:1209.3676, 2012).", "A measured gap includes the effects of vibrations and of spin–orbit coupling, which usually narrow it, and an optical one is lower again by the exciton's binding. Where the gap is indirect, a value that isn't said to be direct or indirect may be the lowest direct gap.", "A real order can be non-collinear, or repeat over a longer distance than any of the few arrangements that are calculated.", "An ordered moment that is measured by neutrons includes the orbital part, and in an antiferromagnet is lowered by zero-point fluctuations of the spins, while a calculated one is the spin within a sphere.", "Measured: band gap 0.14 eV (marcasite/loellingite type, 200 to 260 K, thermal gap, from slope Eg/2kT, resistivity vs temperature).", "Measured: band gap 0.14 eV (200 to 260 K, thermal gap, resistivity versus temperature).", "Measured: band gap 0.07 eV (marcasite).", "Measured: density 7.24 g/cm³ (loellingite).", "Measured: density 7.25 g/cm³ (loellingite, 80 K).", "Measured on CrSb2 (I4/mcm): saturation moment per atom 0.4 μB (saturation moment).", "Measured: volume 22.59 Å³/atom (diffraction)."], "notes_on_the_results": {"notes": ["The formation energy is relative to antiferromagnetic bcc Cr and rhombohedral Sb.", "Learned potentials relaxed some other structures of this formula and put them higher, and DFT didn't calculate them. The nearest are in space groups C2/m and I4/mcm, and are estimated to lie about 145 and 160 meV per atom higher.", "The relaxed crystal is itself among the listed phases, one from the Materials Project, and the Materials Project or the COD lists a sample in its space group.", "In its magnetic order, a distortion strains the crystal by up to 0.3% and shifts atoms by up to 0.02 Å, which is averaged out in the structure that is given.", "It has no gap, as the valence and conduction bands overlap, by at least 0.36 eV.", "With spin–orbit coupling it has no gap, as the valence and conduction bands overlap by at least 0.36 eV. Without it there is none, as they overlap by at least 0.36 eV. The two overlaps come from different k-points, so a change in them needn't all be the coupling's."]}, "run_times": {"relaxation_and_ground_state": ["r²SCAN single point, 10 runs (6 atoms, spin-polarised): from 9 s (60 k-points) to 49 s (600 k-points) on 4 vCPUs (AMD EPYC), summing to 3.7 min.", "r²SCAN single point, 16 runs (spin-polarised): from 9 s (12 atoms, 160 k-points, light settings) to 2.6 min (24 atoms, 160 k-points) on 16 vCPUs, summing to 12 min.", "r²SCAN relaxation, 5 runs (spin-polarised): from 49 s (12 atoms, 144 k-points, 6 steps) to 8.6 min (24 atoms, 81 k-points, 7 steps) on 16 vCPUs, summing to 14 min.", "r²SCAN single point with band energies, 3 runs (12 atoms, 320 k-points, spin-polarised): from 22 s (bands at 11 k-points) to 1.8 min (bands at 260 k-points) on 16 vCPUs, summing to 2.8 min.", "r²SCAN single point with density of states (12 atoms, 80 k-points, 640-point k-mesh for the density of states, spin-polarised): 13 s on 16 vCPUs (AMD EPYC).", "r²SCAN+SOC single point with density of states (12 atoms, 80 k-points, 640-point k-mesh for the density of states): 5.6 min on 16 vCPUs (AMD EPYC).", "r²SCAN+SOC single point with band energies (12 atoms, 80 k-points, bands at 15 k-points): 1.8 min on 16 vCPUs (AMD EPYC).", "Together these used 9.8 vCPU-hours."]}}